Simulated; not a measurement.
{"formula": "CsKNaSb", "space_group": "P-3m1", "property": "phonon spectrum", "method": {"name": "harmonic phonons by finite displacements in r²SCAN+rVV10", "program": "The DFT code for the forces and phonopy 4.13 for the interpolation, with our own scripts for the force constants and sums", "known_error": "In our tests of r²SCAN on insulators without moments, the highest optical frequency at Γ, without any longitudinal shift, was typically 1.3% from the measured one (91 crystals) and the entropy at 298 K 1.2% (62), with nine in ten within about 6 and 4%, but one soft polar mode was 30% too low."}, "notes": ["The force constants are from frozen waves at 4 distinct wavevectors, on a superlattice that is at least 11 Å across.", "The LO–TO splitting is from Born charges and ε∞ found by perturbation theory with r²SCAN.", "The optical frequencies at Γ are without the shift of the longitudinal modes.", "The sums over the modes are given whether or not the crystal survives to each temperature, and leave out anharmonicity and thermal expansion.", "An instability between the calculated wavevectors could be missed, as could a weak one to a uniform strain.", "The Debye temperature is that of a Debye spectrum with the same mean frequency, and can lie far from the usual one, which rests on the sound waves.", "The dispersion's lines are in the reciprocal axes of the conventional cell, and run from Γ up to the wave that doubles the primitive cell. A point with * is interpolated, which is least sure for the lowest branches, and can make a real mode imaginary. At ζ = 0 the longitudinal modes have their shift for that direction.", "The values leave out spin–orbit coupling.", "The remaining notes are on the crystal's structure and ground state.", "Without spin–orbit coupling, a narrow gap in r²SCAN+rVV10 of a compound of Sb, Te, Hg or Tl can be too wide as well as too narrow.", "With spin–orbit coupling a gap in r²SCAN+rVV10 is usually too narrow, so it needn't be nearer the real one than the gap without."], "structure": {"cell": {"a": 5.665, "c": 11.687}, "sites": [["Cs", "2d", "1/3", "2/3", 0.0915], ["K", "2d", "1/3", "2/3", 0.4187], ["Na", "2c", 0, 0, 0.279], ["Sb", "2d", "1/3", "2/3", 0.7304]], "relaxed_in": "r²SCAN+rVV10", "starting_structure": "a calculated one from the Open Quantum Materials Database"}, "values": {"has_imaginary_modes": false, "highest_frequency_cm-1": 163, "optical_frequencies_at_gamma_cm-1": [38, 38, 54, 56, 56, 69, 69, 71, 81, 95, 95, 108, 108, 109, 112, 117, 119, 148, 148, 148, 148], "highest_longitudinal_frequency_at_gamma_cm-1": 163, "frequencies_at_zone_boundary_cm-1": {"A": [21, 21, 25, 25, 33, 39, 64, 64, 65, 65, 78, 85, 95, 95, 108, 108, 110, 112, 117, 130, 148, 148, 148, 148], "L": [33, 37, 44, 53, 57, 60, 62, 68, 68, 72, 74, 77, 84, 90, 93, 100, 106, 111, 124, 128, 148, 151, 153, 159], "M": [36, 37, 42, 46, 60, 63, 65, 70, 71, 72, 73, 74, 85, 91, 91, 100, 105, 111, 124, 129, 148, 152, 154, 157]}, "dispersion_cm-1": {"(ζ, 0, 0)": {"ζ = 0": [0, 0, 0, 38, 38, 54, 56, 57, 69, 69, 71, 81, 95, 108, 108, 108, 109, 112, 117, 119, 148, 148, 148, 163], "ζ = 1/8*": [15, 16, 25, 41, 44, 47, 56, 65, 68, 70, 73, 79, 93, 97, 104, 107, 110, 115, 119, 121, 148, 149, 150, 162], "ζ = 1/4*": [27, 29, 35, 48, 49, 53, 57, 69, 71, 73, 74, 75, 86, 86, 98, 104, 109, 113, 122, 125, 148, 150, 154, 160], "ζ = 3/8*": [34, 35, 40, 46, 57, 61, 63, 70, 70, 72, 74, 79, 82, 87, 92, 101, 107, 111, 123, 128, 148, 151, 156, 157], "ζ = 1/2": [36, 37, 42, 46, 60, 63, 65, 70, 71, 72, 73, 74, 85, 91, 91, 100, 105, 111, 124, 129, 148, 152, 154, 157]}, "(ζ, ζ, 0)": {"ζ = 0": [0, 0, 0, 38, 38, 54, 56, 57, 69, 69, 71, 81, 95, 108, 108, 108, 109, 112, 117, 119, 148, 148, 148, 163], "ζ = 1/6*": [31, 34, 35, 48, 51, 58, 58, 71, 73, 73, 76, 76, 85, 85, 93, 103, 109, 115, 120, 127, 149, 150, 154, 159], "ζ = 1/4*": [34, 38, 43, 48, 58, 61, 62, 69, 73, 75, 76, 79, 84, 87, 89, 97, 109, 112, 118, 132, 149, 151, 155, 155], "ζ = 1/3*": [34, 42, 42, 56, 56, 60, 63, 69, 69, 78, 78, 82, 83, 83, 92, 97, 110, 110, 116, 136, 150, 150, 155, 155], "ζ = 1/2": [36, 37, 42, 46, 60, 63, 65, 70, 71, 72, 73, 74, 85, 91, 91, 100, 105, 111, 124, 129, 148, 152, 154, 157]}, "(0, 0, ζ)": {"ζ = 0": [0, 0, 0, 38, 38, 54, 56, 56, 69, 69, 81, 81, 95, 95, 108, 108, 110, 112, 117, 130, 148, 148, 148, 148], "ζ = 1/8*": [6, 6, 9, 36, 36, 53, 57, 57, 69, 69, 79, 82, 95, 95, 108, 108, 110, 112, 117, 130, 148, 148, 148, 148], "ζ = 1/4*": [12, 12, 18, 33, 33, 49, 59, 59, 68, 68, 78, 84, 95, 95, 108, 108, 110, 112, 117, 130, 148, 148, 148, 148], "ζ = 3/8*": [17, 17, 27, 28, 28, 44, 62, 62, 67, 67, 78, 84, 95, 95, 108, 108, 110, 112, 117, 130, 148, 148, 148, 148], "ζ = 1/2": [21, 21, 25, 25, 33, 39, 64, 64, 65, 65, 78, 85, 95, 95, 108, 108, 110, 112, 117, 130, 148, 148, 148, 148]}}, "density_of_states": {"bin_width_cm-1": 10, "percent_of_modes": [0, 1, 2, 8, 6, 7, 12, 14, 9, 6, 6, 6, 6, 1, 6, 11, 0]}, "mean_frequency_cm-1": 89, "mean_frequency_by_element_cm-1": {"Cs": 55, "K": 99, "Na": 129, "Sb": 74}, "debye_temperature_of_the_mean_frequency_K": 171, "widest_gap_cm-1": 12, "branch_groups": [{"branches": 20, "range_cm-1": [0, 136], "kinetic_energy_percent": {"Cs": 30, "Sb": 29, "K": 27, "Na": 14}}, {"branches": 4, "range_cm-1": [148, 163], "kinetic_energy_percent": {"Na": 81, "K": 13}}], "zero_point_energy_meV_per_atom": 16.5, "vibrational_free_energy_meV_per_atom": {"50 K": 15, "100 K": 6, "200 K": -28, "298 K": -73, "600 K": -256, "1000 K": -559}, "vibrational_entropy_J_per_K_mol_atoms": {"50 K": 10.4, "100 K": 23.3, "200 K": 39.2, "298 K": 48.9, "600 K": 66.2, "1000 K": 78.9}, "isochoric_heat_capacity_J_per_K_mol_atoms": {"50 K": 15.1, "100 K": 21.5, "200 K": 24.0, "298 K": 24.5, "600 K": 24.8, "1000 K": 24.9}, "isochoric_specific_heat_at_298_K_J_per_g_K": 0.309, "mean_on_site_force_constant_N_per_m": {"Cs": 27, "K": 24, "Na": 24, "Sb": 44}, "rms_displacement_along_one_axis_at_298_K_Å": {"Cs": 0.17, "K": 0.173, "Na": 0.178, "Sb": 0.137}, "rms_displacement_along_one_axis_at_0_K_Å": {"Cs": 0.052, "K": 0.07, "Na": 0.08, "Sb": 0.047}, "rms_displacement_by_axis_at_298_K_Å": {"Cs": {"c": 0.158, "perpendicular to c": 0.175}, "K": {"c": 0.164, "perpendicular to c": 0.177}, "Na": {"c": 0.209, "perpendicular to c": 0.16}, "Sb": {"c": 0.152, "perpendicular to c": 0.129}}}, "ground_state": {"method": "r²SCAN+rVV10", "program": "dft", "energy_above_hull_meV_per_atom": 11, "magnetic_order": "none"}, "notes_on_the_results": {"notes": ["The zone's boundary is listed only where a wave doubles the cell. The softest mode there has 59% of its kinetic energy on Cs and 33% on Sb, and moves the atoms mostly perpendicular to c. Cs moves furthest."]}, "run_times": {"this_property": ["r²SCAN+rVV10 single point (8 atoms, 256 k-points): 12 s on 4 vCPUs (AMD EPYC).", "r²SCAN+rVV10 single point, 28 runs: from 16 s (8 atoms, 256 k-points) to 93 s (16 atoms, 128 k-points) on 16 vCPUs, summing to 20 min.", "r²SCAN DFPT permittivity and Born charges with their ground state (8 atoms, 72 k-points, further k-points of its own for the field's response): 25 s on 16 vCPUs (AMD EPYC).", "phonopy, phonon spectrum and thermal properties from given force constants (8 atoms): 3 s on 4 vCPUs (Intel Xeon).", "phonopy, phonon density of states from given force constants (8 atoms): 2 s on 4 vCPUs (Intel Xeon).", "phonopy, phonon dispersion from given force constants (8 atoms): 1 s on 4 vCPUs (Intel Xeon).", "Together these used 5.4 vCPU-hours."]}}